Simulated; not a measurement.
{"formula": "KAu5", "space_group": "P6/mmm", "property": "orbital make-up of the electronic states", "method": {"name": "r²SCAN, with Löwdin's projections of the states", "program": "our DFT code", "known_error": "In our tests on 61 crystals, our DFT code and VASP agreed within 0.05 eV on a centre and 1 point on a share nine times in ten, but another choice of orbitals often changes a share by 10 to 60% of itself, and typically moves a centre by 0.1 eV, or by 0.3 for an early metal's d and 0.7 for a metal's p."}, "notes": ["Our DFT code projects the states on free atoms' orbitals, made orthogonal by Löwdin's method, and our own script averages over energy, so counts and shares are approximate.", "A shell's centre is the mean energy of the middle 80% of its filled states, over all its element's atoms, and its marks are the means around their 10% and 90% points. Its count includes its share of the bonds, so a formally empty shell has one too.", "Energies are from the Fermi level, and states are counted down to −12 eV, or −17 for K 3p. A shell may have gaps between its marks, so its centre is a mean and needn't be a level. Weight in a distant band can pull a mark far out, and the centre too.", "Densities of states are of both spins, and are converged to about 5%, except beside narrow peaks and in dips. Those at the Fermi level are averaged over about 0.1 eV, so beside a steep edge they take in its tail.", "The empty d shell of K isn't projected on, though those of Ca, Sr and Ba are. So the other atoms' figures take in part of that weight, and can read up to about a fifth higher than they would beside one of those three.", "These states are calculated without spin–orbit coupling, which would split Au 5d."], "caution": "Some of these results are doubtful; see the notes after them.", "structure": {"cell": {"a": 5.739, "c": 4.498}, "sites": [["K", "1a", 0, 0, 0], ["Au", "2c", "1/3", "2/3", 0], ["Au", "3g", 0.5, 0, 0.5]], "relaxed_in": "r²SCAN", "starting_structure": "a measured one from the Crystallography Open Database"}, "values": {"filled_shells": {"K 3p": {"electrons_per_atom": 6.0, "centre_eV": -14.36, "lower_mark_eV": -14.4, "upper_mark_eV": -14.3}, "Au 5d": {"electrons_per_atom": 9.8, "centre_eV": -4.3, "lower_mark_eV": -6.1, "upper_mark_eV": -2.6}}, "states_at_the_fermi_level_per_eV_per_atom": 0.22, "mean_states_per_eV_per_atom_in_ranges_from_the_fermi_level": {"−1.5 to 0 eV": 0.19, "−0.3 to 0 eV": 0.21, "0 to 0.3 eV": 0.24, "0 to 1.5 eV": 0.3}, "shares_at_the_fermi_level_percent": {"Au 5d": 27, "the rest": 73}, "states_at_the_fermi_level_per_eV_per_atom_of_its_element": {"Au 5d": 0.071}}, "ground_state": {"method": "r²SCAN", "program": "our DFT code", "energy_above_hull_meV_per_atom": 0, "magnetic_order": "none"}, "notes_on_the_results": {"notes": ["Within 1.5 eV of the Fermi level the density of states, per eV and atom and averaged over about 0.1 eV, is highest (0.40) at +1.45 eV. Within 1.5 eV of the Fermi level it is lowest (0.16) at −1.00 eV.", "The rest of the states lies in shells that aren't named, such as most elements' outer s, or in no orbital, as between the atoms. At the Fermi level it is so large that the named shells are a poor description. Most metals' empty p shells aren't projected on, so their neighbours' counts and shares take in part of that weight."]}, "run_times": {"this_property": ["Our DFT code, r²SCAN single point with density of states (6 atoms, 392 k-points, 2,535-point k-mesh for the density of states): 26 s on 4 vCPUs (AMD EPYC)."]}}